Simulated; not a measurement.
{"formula": "Rb2GaAs2", "space_group": "P2_1/c", "property": "refractive index and optical absorption", "method": {"name": "r²SCAN+rVV10 by independent particles, moved to HSE06's gap, without excitons, local fields, phonons or spin–orbit coupling", "program": "dft", "known_error": "In our tests on 54 crystals with direct gaps over 1.2 eV, it missed the refractive index measured below the gap by 3% on average, while Abbe numbers were about a quarter too high, and absorption near the edge was often only half the measured."}, "notes": ["Local fields, which are strong in a molecule or a molecular ion, would lower the index most along its bonds, and can halve the birefringence.", "The onsets share the error of HSE06's gap. In our tests on 150 semiconductors to which it gave 1 to 4 eV, HSE06 missed the measured gap by 0.3 eV on average, and was up to about 1 eV too narrow in ionic ones.", "Coordinates of k are in the reciprocal axes of the conventional cell.", "The remaining notes are on the crystal's structure and ground state.", "The gap in r²SCAN+rVV10 is typically 20 to 30% too narrow, by our tests."], "values": {"refractive_index_at_long_wavelengths": 2.5, "electronic_permittivity": 6.26, "refractive_index_at_589_nm": 3.08, "refractive_index_at_589_nm_by_polarisation": {"at 18° from c": 2.31, "at 10° from a": 2.95, "along b": 3.8}, "birefringence_at_long_wavelengths": 0.692, "birefringence_at_589_nm": 1.491, "abbe_number": null, "onset_of_direct_absorption_at_1_per_μm_eV": 1.77, "onset_above_band_gap_eV": 0.14, "onset_of_direct_absorption_at_10_per_μm_eV": 2.17, "direct_absorption_at_589_nm_per_μm": 5.5, "efficiency_of_an_ideal_solar_cell_0.5_μm_thick_by_direct_absorption_percent": 24.6}, "structure": {"cell": {"a": 8.946, "b": 14.69, "c": 11.629, "beta": 118.32}, "sites": [["Rb", "4e", 0.0005, 0.1139, 0.4322], ["Rb", "4e", 0.0817, 0.1349, 0.9049], ["Rb", "4e", 0.2837, 0.6098, 0.4728], ["Rb", "4e", 0.475, 0.6282, 0.9613], ["Ga", "4e", 0.3626, 0.2136, 0.7466], ["Ga", "4e", 0.4995, 0.5607, 0.2586], ["As", "4e", 0.1281, 0.1954, 0.2149], ["As", "4e", 0.2253, 0.0388, 0.2211], ["As", "4e", 0.3005, 0.0536, 0.7456], ["As", "4e", 0.3864, 0.7126, 0.2264]], "relaxed_in": "r²SCAN+rVV10", "starting_structure": "a measured one from the Crystallography Open Database"}, "ground_state": {"method": "r²SCAN+rVV10", "program": "dft", "energy_above_hull_meV_per_atom": 0, "magnetic_order": "none"}, "notes_on_the_results": {"notes": ["Every transition is moved up by 0.35 eV, which makes the least direct gap 1.76 eV, as in HSE06. The band gap in HSE06 is 1.63 eV, and without phonons nothing is absorbed between the two.", "The transition across r²SCAN+rVV10's least direct gap, at a point near k = (0.33, 0, 0.15), is weak: its Kane energy 2|p|²/m is 0.38 eV, as a mean over polarisations. The first transition at that point whose mean Kane energy is 1 eV or more lies 0.78 eV higher.", "Some polarisation reaches 1 per μm at 1.76 eV, and at 2.06 eV all of them do, a spread of 0.29 eV. The first polarisation lies at 3° from a and the last perpendicular to the ab plane, 89° apart.", "Up to 9 eV, the mean ε₂, smoothed by 0.1 eV, has peaks of 7.7 at 4.4 eV and 3.7 at 7.7 eV.", "Light of 589 nm lies above the direct gap, so the index there is the real part of a complex one, which we haven't tested and which can change fast with the wavelength. The mean index doesn't rise from 656 nm to 486, where it is 2.96 and 2.84, so it has no Abbe number.", "Sunlight (AM1.5G) offers 24.6 mA/cm² above the band gap of 1.63 eV, of which a film 500 nm thick on a mirror, with no reflection at its front, absorbs 20.2 by direct transitions. With only the radiative loss of a perfect absorber with that gap, a film's efficiency would be 24.6%."]}, "run_times": {"this_property": ["HSE06 single point with band energies (40 atoms, 4 k-points, bands at 7 k-points): 88 s on 32 vCPUs (Intel Xeon).", "r²SCAN+rVV10 single point with independent-particle optics (40 atoms, 12 k-points, 473 bands, k·p interpolation between the k-points): 2.6 min on 16 vCPUs (Intel Xeon).", "r²SCAN+rVV10 single point with independent-particle optics (40 atoms, 12 k-points, 1 k-point for the optics, 65 empty bands): 1.8 min on 16 vCPUs (Intel Xeon).", "Together these used 1.9 vCPU-hours."]}}